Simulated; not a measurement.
{"formula": "LiCeYS4", "space_group": "Imma", "property": "Bader charges", "method": {"name": "r²SCAN+rVV10, with Bader's analysis of the density", "program": "our DFT code", "known_error": "In our tests on over 100 crystals, our DFT code's and VASP's mean charges of an element differed by 0.01 e in the median, and by about 0.3 e at most, in perchlorates, where our DFT code's match a calculation with all the electrons."}, "notes": ["Sites are numbered by element in the order of the structure's list, and are given only where an element's atoms differ by 0.05 e or more.", "A Bader charge is not an oxidation state: in a salt it's usually smaller, and in an alloy it also counts how the atoms share the space.", "Our own script averages the atoms' charges, and gives any maximum of the density on a bond between two like atoms of a non-metal or metalloid to those atoms.", "The remaining notes are on the crystal's structure and ground state.", "r²SCAN leaves the 4f electron of trivalent Ce at the Fermi level, which can make an insulator a metal. A partly filled 4f shell has several states in r²SCAN, and a calculation can end in one that is up to 0.1 eV per atom above the lowest.", "The gap in r²SCAN+rVV10 is typically 20 to 30% too narrow, by our tests."], "caution": "The crystal's structure or ground state is in some doubt; see the notes after the results.", "structure": {"cell": {"a": 7.828, "b": 8.101, "c": 11.129}, "sites": [["Li", "4e", 0, 0.25, 0.6343], ["Ce", "4a", 0, 0, 0], ["Y", "4c", 0.25, 0.25, 0.25], ["S", "8h", 0, 0.0153, 0.2428], ["S", "8i", 0.2355, 0.25, 0.0042]], "relaxed_in": "r²SCAN+rVV10", "starting_structure": "a calculated one from the Alexandria database"}, "values": {"mean_charges_e": {"Li": 0.91, "Ce": 1.98, "Y": 2.02, "S": -1.23}, "charges_of_unlike_sites_e": {"S1": -1.27, "S2": -1.19}, "mean_basin_volumes_Å3": {"Li": 4.2, "Ce": 18.3, "Y": 14.3, "S": 34.8}}, "ground_state": {"method": "r²SCAN+rVV10", "program": "our DFT code", "energy_above_hull_meV_per_atom": 84, "magnetic_order": "none"}, "notes_on_the_results": {"notes": ["The remaining notes are on the crystal's structure and ground state.", "Its Ce comes out tetravalent, with no moment, which is doubtful in a compound without N, O, F or Cl: in our tests Ce was trivalent in all 30 such compounds that had a gap and a measured structure, though most of their formulas ask for that. So the real crystal, if it exists, may have moments on Ce, and then a narrower gap or none, whatever the method's usual error."]}, "run_times": {"this_property": ["Our DFT code, r²SCAN+rVV10 single point with Bader charges (14 atoms, 5×5×5 k-mesh): 86 s on 4 vCPUs (Intel Xeon)."]}}